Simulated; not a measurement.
{"formula": "C20H24N6NiO4", "space_group": "P-1", "property": "band gap", "method": {"name": "HSE06, without phonons or spin–orbit coupling, but for the values that name the coupling", "program": "dft", "known_error": ""}, "notes": ["If this gap lies between the filled and the empty d levels of Ni, HSE06 may overstate it, since in pyrite it sets such levels over 1 eV farther apart than GW does (Zhang and Jiang, 2021, Front. Chem. 9, 747972).", "HSE06's band edges were sought on its k-mesh, at points where the ground state's bands lie at or near their edges, and where its own levels pointed to a narrower gap. So a place that symmetry doesn't fix is usually taken from those bands, and is only rough.", "Coordinates of k are in the reciprocal axes of the conventional cell."], "values": {"band_gap_eV": 2.91, "gap_type": "indirect", "valence_top_at": "zone-boundary point k = (0, 0.5, −0.5)", "conduction_bottom_at": "near k = (0.2, −0.1, 0.11)", "least_direct_gap_eV": 2.94, "least_direct_gap_at": "zone-boundary point k = (0, 0.5, −0.5)", "band_gap_with_spin_orbit_eV": 2.91}, "structure": {"cell": {"a": 8.015, "b": 8.301, "c": 7.976, "alpha": 112.61, "beta": 92.4, "gamma": 92.28}, "sites": [["N", "2i", 0.0189, 0.7864, 0.0287], ["N", "2i", 0.128, 0.8969, 0.8042], ["N", "2i", 0.2728, 0.6473, 0.6485], ["H", "2i", 0.0676, 0.3233, 0.5612], ["H", "2i", 0.1194, 0.5426, 0.9013], ["H", "2i", 0.1416, 0.0901, 0.7384], ["H", "2i", 0.1667, 0.1384, 0.4195], ["H", "2i", 0.1681, 0.3309, 0.3725], ["H", "2i", 0.2478, 0.478, 0.1071], ["H", "2i", 0.3164, 0.711, 0.5714], ["H", "2i", 0.3101, 0.188, 0.0468], ["H", "2i", 0.3176, 0.7976, 0.2558], ["H", "2i", 0.4132, 0.0929, 0.5615], ["H", "2i", 0.4363, 0.1511, 0.2154], ["H", "2i", 0.5245, 0.1558, 0.0191], ["Ni", "1a", 0, 0, 0], ["C", "2i", 0.1068, 0.6745, 0.9083], ["C", "2i", 0.1766, 0.281, 0.4807], ["C", "2i", 0.1749, 0.7413, 0.7811], ["C", "2i", 0.3367, 0.3467, 0.5949], ["C", "2i", 0.3634, 0.5277, 0.1903], ["C", "2i", 0.3807, 0.5255, 0.678], ["C", "2i", 0.4035, 0.7065, 0.2729], ["C", "2i", 0.4328, 0.2159, 0.1191], ["C", "2i", 0.4472, 0.2318, 0.622], ["C", "2i", 0.4717, 0.4089, 0.212], ["O", "2i", 0.0538, 0.2527, 0.849], ["O", "2i", 0.1887, 0.9684, 0.6882]], "relaxed_in": "r²SCAN+rVV10", "starting_structure": "a measured one from the Crystallography Open Database"}, "ground_state": {"method": "r²SCAN+rVV10", "program": "dft", "energy_above_hull_meV_per_atom": 278, "band_gap_eV": 1.69, "magnetic_order": "none"}, "notes_on_the_results": {"notes": ["Spin–orbit coupling doesn't change the gap in r²SCAN on this structure, and so is taken not to change HSE06's.", "The remaining notes are on the crystal's structure and ground state.", "Its volume ends 7% smaller and its cell's c ends 7% shorter than in the measured structure from which it began. The calculation leaves out thermal and zero-point expansion."]}, "run_times": {"this_property": ["HSE06 single point with band energies (55 atoms, 3×3×3 k-mesh, bands at 10 k-points): 66 s on 32 vCPUs (Intel Xeon).", "r²SCAN single point, 2 runs (55 atoms): 5 s (3×3×3 k-mesh) and 41 s (96 k-points) on 16 vCPUs.", "r²SCAN single point with band energies, 2 runs (55 atoms, 3×3×3 k-mesh): 28 s (bands at 92 k-points) and 31 s (bands at 107 k-points) on 16 vCPUs (Intel Xeon).", "r²SCAN+SOC single point with band energies (55 atoms, 3×3×3 k-mesh, with a search for the band edges over many further k-points): 77 s on 16 vCPUs (Intel Xeon).", "Together these used 84 vCPU-minutes.", "Of these, the runs added for a study of the band edges with spin–orbit coupling (methods run: r²SCAN, r²SCAN+SOC) used 49 vCPU-minutes.", "A calculation may also rest on runs that weren't added for it."]}}